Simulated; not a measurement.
{"formula": "FeRh4ZnGa2", "space_group": "P4/mmm", "property": "plasma frequency and Fermi velocity", "method": {"name": "r²SCAN", "program": "The DFT code and BoltzTraP2 26.3.1", "known_error": "In our tests on 28 metals, its plasma frequencies missed the measured ones by 13% in the median and were mostly too high, most of all in the magnets Fe and FeSn, at 1.7 and 2.6 times the measured."}, "notes": ["BoltzTraP2 interpolated the bands from 189 irreducible k-points. The sums over the Fermi surface are at 300 K, without spin–orbit coupling. The plasma frequency is Drude's, unscreened. All electrons are taken to have one mean free path λ, which isn't calculated. Correlations that make electrons heavier are left out.", "These are the figures of the magnetic order that is given, and can change much with that order.", "The remaining notes are on the crystal's structure and ground state.", "r²SCAN can give a metal moments that are too large, or that the real one lacks, and can choose the wrong order."], "values": {"plasma_frequency_eV": 4.43, "rms_fermi_velocity_1e5_m_per_s": 8.1, "resistivity_times_mean_free_path_1e-16_ohm_m2": 21.9, "lowest_plasma_frequency_eV": 4.17, "highest_plasma_frequency_eV": 4.56, "resistivity_times_mean_free_path_along_best_axis_1e-16_ohm_m2": 20.1, "resistivity_times_mean_free_path_along_worst_axis_1e-16_ohm_m2": 26.6, "spin_polarisation_of_current_percent": 46}, "structure": {"cell": {"a": 4.227, "c": 5.98}, "sites": [["Fe", "1a", 0, 0, 0], ["Rh", "4i", 0, 0.5, 0.2484], ["Zn", "1d", 0.5, 0.5, 0.5], ["Ga", "1b", 0, 0, 0.5], ["Ga", "1c", 0.5, 0.5, 0]], "relaxed_in": "r²SCAN", "starting_structure": "a calculated one from the Open Quantum Materials Database"}, "ground_state": {"method": "r²SCAN", "program": "dft", "energy_above_hull_meV_per_atom": 0, "magnetic_order": "ferromagnetic"}, "notes_on_the_results": {"notes": ["The plasma frequency is 4.56 eV in the ab plane and 4.17 along c, with a root mean square of 4.43.", "The resistivity times λ is 20.1 × 10⁻¹⁶ Ω m² in the ab plane and 26.6 along c, with a harmonic mean of 21.9.", "The mean plasma frequency is 3.79 eV for the majority spin and 2.29 eV for the minority spin, which add in squares. In these sums the two spins have 0.07 and 0.08 states per eV and atom, with root-mean-square velocities of 10.2 and 5.70 × 10⁵ m/s. With one relaxation time, the current's spin polarisation is 46%, in favour of the majority spin."]}, "run_times": {"this_property": ["r²SCAN single point with band energies, 3 runs (8 atoms, 810 k-points, spin-polarised): from 13 s (bands at 189 k-points) to 19 s (bands at 320 k-points) on 16 vCPUs (AMD EPYC), summing to 46 s.", "BoltzTraP2, band interpolation and Boltzmann transport, 2 runs (8 atoms, 12 bands): 17 s (75 irreducible k-points) and 26 s (189 irreducible k-points) on 4 vCPUs (AMD EPYC).", "Together these used 15 vCPU-minutes."]}}